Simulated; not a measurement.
{"formula": "Sc2Ru2Ga", "space_group": "Immm", "property": "optical response and colour of a metal", "method": {"name": "r²SCAN", "program": "dft", "known_error": "In our tests on 21 metals, its reflectance near 633 nm missed the measured one by 4 percentage points in the median, but by 19 to 28 in copper, TiN and AuAl₂, and in an earlier test by 38 in VN."}, "notes": ["The spectrum is that of independent particles, without local fields or spin–orbit coupling. The free electrons' damping isn't calculated, but taken as 0.1 eV. The transitions between bands are smeared by 0.1 eV, and their lifetimes, which would smooth peaks and dips, are left out.", "A reflectance is a flat surface's at normal incidence, and the colour is that of its mirror reflection in daylight. They and ε are means over polarisations. The film is free-standing and has that mean ε, and the sunlight is AM1.5G. The sphere is far smaller than the wavelength, and a value for a range is a mean over photon energy. The dip is the lowest clear local minimum from 390 to 750 nm, and its place is only rough.", "The lowest plasmon is taken as the first energy at which ε₁ rises through zero with an ε₂ under 2, or under 5 if that zero is sharp. The strongest peak of energy loss can lie far higher. Over 8 eV ε₁ often grazes zero, so the plasmon can be many eV wide, and another zero could have counted. Its energy hasn't been tested against measurement."], "structure": {"cell": {"a": 4.108, "b": 5.514, "c": 7.737}, "sites": [["Sc", "4i", 0, 0, 0.2913], ["Ru", "4g", 0, 0.2772, 0], ["Ga", "2b", 0, 0.5, 0.5]], "relaxed_in": "r²SCAN", "starting_structure": "a calculated one from the Alexandria database"}, "values": {"unscreened_plasma_energy_of_free_electrons_eV": 3.94, "least_unscreened_plasma_energy_over_polarisations_eV": 3.31, "polarisation_of_plasmon_and_onset": "along b", "lowest_plasmon_eV": 13.43, "interband_onset_eV": null, "reflectance_percent": {"450 nm": 53, "550 nm": 54, "633 nm": 52, "650 nm": 52}, "permittivity_at_633_nm": {"ε1": 2.7, "ε2": 20}, "dip_in_reflectance": {"wavelength_nm": 400, "reflectance_percent": 50}, "interband_ε2": {"0.5 eV": 45, "0.75 eV": 33, "1 eV": 37, "1.25 eV": 34, "1.5 eV": 28, "2 eV": 20, "3 eV": 16, "5 eV": 8.4}, "colour_CIELAB": {"L*": 78, "a*": 0, "b*": 0, "C*": 1}, "sunlight_absorbed_by_an_opaque_piece_percent": 42, "daylight_through_a_10_nm_film_percent": 22, "width_of_hyperbolic_range_eV": 0.0, "absorption_of_a_small_sphere_in_water_um2_per_um3": {"400 to 700 nm": 13, "700 to 1350 nm": 4.6}, "mean_interband_ε2_from_800_to_2500_nm": 35}, "ground_state": {"method": "r²SCAN", "program": "dft", "energy_above_hull_meV_per_atom": 86, "magnetic_order": "none"}, "notes_on_the_results": {"notes": ["The free electrons' plasma energy is 3.94 eV (4.1 along a, 4.3 along b and 3.3 along c). The plasmon is given for light polarised along b, where the crystal conducts best. That polarisation's ε₁ first rises through zero at 1.73 eV, but with an ε₂ of 21 that is too damped to count as a plasmon. The lowest zero that is sharp, or has little loss, is the plasmon at 13.43 eV.", "For light polarised along b, the ε₂ of the transitions between bands is already over 1 at 0.3 eV, the lowest energy that is looked at, so no onset is given. A clear window, in which it stays under 1 just above the plasmon, is looked for only where the plasmon lies under 5 eV.", "At 633 nm, by axis, ε is −1.9 + 20i along a, 1.9 + 21i along b and 8.2 + 19i along c. Depending on the polarisation, it reflects 56% along a, 53% along b and 48% along c, a contrast of 8 points.", "The absorption of a small sphere of it in water has no strong, clear peak between 0.5 and 5 eV, but rises to 63 μm² per μm³ by 5 eV. The sphere's plasmon needs ε₁ near −3.5 and a small ε₂.", "From 0.61 eV to 3.41 eV, ε₁ is negative for one polarisation and positive for another. But to count as hyperbolic it has to be larger in size than ε₂ in both, and no such range is 0.05 eV wide. Within that stretch it comes nearest at 1.36 eV, where ε is −16 + 39i along a, −3.7 + 24i along b and 15 + 29i along c."]}, "run_times": {"this_property": ["r²SCAN single point with independent-particle optics (5 atoms, 768 k-points, 384-point k-mesh for the optics, 81 bands, k·p interpolation between the k-points): 77 s on 4 vCPUs (AMD EPYC)."]}}